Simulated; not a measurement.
{"formula": "Ag2CuPt2O6", "space_group": "C2/m", "property": "Bader charges", "method": {"name": "r²SCAN+U (U = 3 eV on Cu), with Bader's analysis of the density", "program": "our DFT code", "known_error": "In our tests on over 100 crystals, our DFT code's and VASP's mean charges of an element differed by 0.01 e in the median, and by about 0.3 e at most, in perchlorates, where our DFT code's match a calculation with all the electrons."}, "notes": ["A Bader charge is not an oxidation state: in a salt it's usually smaller, and in an alloy it also counts how the atoms share the space.", "Our own script averages the atoms' charges, and gives any maximum of the density on a bond between two like atoms of a non-metal or metalloid to those atoms.", "The values leave out spin–orbit coupling.", "The remaining notes are on the crystal's structure and ground state.", "In our tests on ten oxides and oxychlorides of divalent Cu, the gap in r²SCAN with a U missed measured ones by 0.4 eV on average, and was from 1.0 too narrow to 0.4 too wide.", "r²SCAN+U can choose the wrong magnetic order, or give one to a crystal that really has none.", "Where Cu is beyond divalent, the gap and the moments can be false: r²SCAN with a U gave both to LaCuO₃, whose films are paramagnetic metals (Wang et al., arXiv:2504.07369, 2025)."], "caution": "The crystal's structure or ground state is in some doubt; see the notes after the results.", "structure": {"cell": {"a": 5.282, "b": 9.397, "c": 7.062, "beta": 118.5}, "sites": [["Ag", "4g", 0, 0.3217, 0], ["Cu", "2c", 0, 0, 0.5], ["Pt", "4h", 0, 0.3361, 0.5], ["O", "4i", 0.2324, 0, 0.3466], ["O", "8j", 0.275, 0.1743, 0.6639]], "relaxed_in": "r²SCAN+U (U = 3 eV on Cu)", "starting_structure": "a calculated one from the Alexandria database"}, "values": {"mean_charges_e": {"Ag": 0.6, "Cu": 1.24, "Pt": 1.59, "O": -0.94}, "mean_basin_volumes_Å3": {"Ag": 24.0, "Cu": 9.1, "Pt": 12.8, "O": 11.9}}, "ground_state": {"method": "r²SCAN+U", "program": "our DFT code", "energy_above_hull_meV_per_atom": 12, "magnetic_order": "antiferromagnetic"}, "notes_on_the_results": {"notes": ["The remaining notes are on the crystal's structure and ground state.", "The crystal's relaxation moved far from the starting structure."]}, "run_times": {"this_property": ["Our DFT code, r²SCAN+U single point with Bader charges (22 atoms, 120 k-points, spin-polarised): 45 s on 16 vCPUs (AMD EPYC)."]}}